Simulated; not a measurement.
{"property": "binding energies and charge levels of a defect pair", "host": "α-Al₂O₃", "formula": "Al2O3", "space_group": "R-3c", "defect": "Cl on a site of O next to Mg on a site of Al", "symbol": "Cl_O–Mg_Al", "method": "The defects' values and the gaps are calculated by DFT, and not measured. The main ones are the hybrid HSE06's, with PBE0's and r²SCAN's beside them where those were obtained. The program is the DFT code, a plane-wave PAW code, at 420 eV, with one mean-value k-point in each supercell. In every functional the cell is held at r²SCAN's lattice, and the host's sites and the distances between them are r²SCAN's. At each charge r²SCAN relaxed many starts in the small cell (sites, bonds made or broken, spins and random moves), and the best of those in the main cell. HSE06 then relaxed the best few at the charges that might be stable, with further starts where a carrier might settle on one atom. PBE0, whose gap is wider, relaxed HSE06's lowest states again. Charged cells have Kumagai and Oba's correction (Phys. Rev. B 89, 195205), by our own code, with the static permittivity. Band edges are the perfect crystal's in the same functional, a hybrid's from a coarse mesh plus r²SCAN's change to a fine one, and they aren't shifted to the measured gap. As a check of the size, r²SCAN's lowest structures were relaxed again in the large cell. There is no spin–orbit coupling, dispersion term or vibrational energy. Each run's spin is collinear and fixed. Open shells with no net spin were tried only on dangling bonds in a covalent crystal, or where some moments had turned over by themselves. Holes on separate anions were mostly tried only with parallel spins, so their net spin is undecided.", "known_error": "Against 60 measured levels of pairs, most of them in Si and none a deep one in an oxide, this method's HSE06 missed by 0.09 eV on average and by at most 0.42, so close levels or spins may be in the wrong order, and 14 of the 60 came out metastable or at or beyond a band's edge. Against 18 measured binding energies HSE06 missed by 0.21 eV on average and by at most 0.74, nearly always binding too strongly. Other functionals' values weren't checked against measurements. Levels in wide-gap oxides and nitrides are probably less sure, since they move with the share of exact exchange. The large cell moved about 95% of r²SCAN's levels and bindings by 0.09 eV or less, though it tends to move a layered host's further. Searching 61 defects again, with three times the random moves, found a lower state in HSE06 for 5 of them, by 0.2 to 0.5 eV, and at 7 of 183 stable charges.", "definitions": "The two parts are nearest neighbours of their kinds of site, except where an atom has left its site and joins them, and an interstitial lies beside its partner or on an atom beside it. A binding energy is the separate parts' energy less the pair's, so it's positive where they attract. At a fixed charge the parts share it in the cheapest way that their counted states allow, which may leave a hole (h⁺) or an electron (e⁻) to the crystal. At a given Fermi level each has its own stable charge, and electrons come and go at that level. A neutral defect is the lowest of its neutral state and its charged ones with their carriers given to the crystal, at the band's edge or self-trapped. Each charge has the lowest sites, shape and spin that were found for it, so a level may join states on unlike sites. Levels are thermodynamic. Stable charges, structures and unlabelled values are HSE06's. A level at or just beyond an edge is of a localised state, and may lie inside the real gap, above all where HSE06's is too narrow. Another functional's values are for the same charges, from its own valence band, and may lie outside its own gap. They're left out where no such state was obtained in it, or its lowest isn't counted. A state isn't counted if a carrier has over 30% of its weight spread on the far half of the atoms, so shallow, hydrogen-like levels are missing, and such a donor or acceptor shows as charged across the gap. Nor is one in which the host breaks down at an extreme charge, by joining its anions with more holes than the parts bring or by further atoms leaving their sites, though most that have a milder charge's shape do count, as do most pairs with v_O at +2. Such states weren't searched in full. A state's energy is its cell's less the perfect cell's, with its electrons exchanged at the valence band's top and no reservoir for its atoms. Its nearest atoms are in Å from its middle. An atom's moment is the spin in its share of the cell, which can be a neighbour's dangling bond's. A small v is a vacancy.", "notes_with_values_in_HSE06_unless_they_name_another_method": ["Some of these results are doubtful; see the notes after them."], "band_gap_eV": {"HSE06": 8.11, "PBE0": 8.86, "r2SCAN": 7.14}, "binding_energies": {"at_fixed_charge": [{"reaction": "Cl_O(+1) + Mg_Al(+1) → Cl_O–Mg_Al(+2)", "binding_eV": {"HSE06": 1.0, "PBE0": 1.01}}, {"reaction": "Cl_O(+1) + Mg_Al(-1) → Cl_O–Mg_Al(0)", "binding_eV": {"HSE06": 0.78, "PBE0": 0.78, "r2SCAN": 0.78, "r2SCAN_in_the_large_cell": 0.78}}], "by_fermi_level_in_HSE06": [{"fermi_level": "the valence band's top", "reaction": "Cl_O(+1) + Mg_Al(+1) → Cl_O–Mg_Al(+2)", "doubt": "Undecided, since in HSE06 it would move by +1.7 eV with the rearranged states that aren't counted.", "binding_eV": {"HSE06": 1.0}}, {"fermi_level": "mid-gap", "reaction": "Cl_O(+1) + Mg_Al(-1) → Cl_O–Mg_Al(0)", "binding_eV": {"HSE06": 0.78}}, {"fermi_level": "the conduction band's bottom", "reaction": "Cl_O(-1) + Mg_Al(-1) → Cl_O–Mg_Al(0) + 2 e⁻", "binding_eV": {"HSE06": 0.14}}], "between_neutral_defects_in_HSE06": {"binding_eV": {"HSE06": 8.2}, "with_their_carriers_in_the_crystal": ["Cl_O(+1)"]}, "further_apart_in_r2SCAN": {"charge": 0, "about": "Some pairings beyond nearest neighbours, on the nearest pair's kinds of site, each relaxed once at its spin, with no search. A negative energy means that it's bound more strongly.", "pairings": [{"sites_apart_Å": 3.22, "energy_above_the_nearest_pair_eV": {"r2SCAN": 0.29}}, {"sites_apart_Å": 3.43, "energy_above_the_nearest_pair_eV": {"r2SCAN": 0.25}}, {"sites_apart_Å": 3.56, "energy_above_the_nearest_pair_eV": {"r2SCAN": 0.32}}, {"sites_apart_Å": 3.86, "energy_above_the_nearest_pair_eV": {"r2SCAN": 0.31}}, {"sites_apart_Å": 4.16, "energy_above_the_nearest_pair_eV": {"r2SCAN": 0.38}}, {"sites_apart_Å": 4.33, "energy_above_the_nearest_pair_eV": {"r2SCAN": 0.47}}]}}, "stable_charges_in_HSE06": [2, 0], "charge_transition_levels": [{"transition": "(+2/0)", "above_valence_band_eV": {"HSE06": 0.6, "PBE0": 0.98, "r2SCAN": -0.08, "r2SCAN_in_the_large_cell": -0.07}, "below_conduction_band_in_HSE06_eV": 7.51}], "levels_of_metastable_charges_between": [{"transition": "(+2/+1)", "above_valence_band_eV": {"HSE06": 0.68, "r2SCAN": -0.07}, "below_conduction_band_in_HSE06_eV": 7.42}, {"transition": "(+1/0)", "above_valence_band_eV": {"HSE06": 0.51, "r2SCAN": -0.08}, "below_conduction_band_in_HSE06_eV": 7.59}], "levels_at_or_just_beyond_an_edge_in_HSE06": [{"transition": "(0/-2)", "above_valence_band_eV": {"HSE06": 8.22, "PBE0": 8.61, "r2SCAN": 7.51, "r2SCAN_in_the_large_cell": 7.5}, "below_conduction_band_in_HSE06_eV": -0.12, "below_conduction_band_in_PBE0_eV": 0.25}], "parts_alone": {"Cl_O": {"stable_charges_in_HSE06": [1, -1], "charge_transition_levels": [{"transition": "(+1/-1)", "above_valence_band_eV": {"HSE06": 7.79, "PBE0": 8.17, "r2SCAN": 7.09, "r2SCAN_in_the_large_cell": 7.08}, "below_conduction_band_in_HSE06_eV": 0.32}], "levels_of_metastable_charges_between": [{"transition": "(0/-1)", "above_valence_band_eV": {"HSE06": 7.27, "PBE0": 7.66, "r2SCAN": 6.64, "r2SCAN_in_the_large_cell": 6.63}, "below_conduction_band_in_HSE06_eV": 0.84}]}, "Mg_Al": {"stable_charges_in_HSE06": [1, 0, -1], "charge_transition_levels": [{"transition": "(+1/0)", "above_valence_band_eV": {"HSE06": 0.28, "PBE0": 0.66}, "below_conduction_band_in_HSE06_eV": 7.82}, {"transition": "(0/-1)", "above_valence_band_eV": {"HSE06": 0.69, "PBE0": 1.06, "r2SCAN": 0.21, "r2SCAN_in_the_large_cell": 0.2}, "below_conduction_band_in_HSE06_eV": 7.42}]}}, "states": [{"method": "HSE06", "charge": 4, "stable_for_fermi_levels_eV": null, "net_spin_μB": 2, "structure": "One Mg lies between the sites, with 6 O at 1.89 to 2.16 Å and 1 Cl at 2.84 Å. One Cl lies 0.43 Å from a 4-fold site of O, with 1 O at 1.63 Å, 3 Al at 2.29 to 2.46 Å and 1 Mg at 2.84 Å. A 6-fold site of Al is empty, 1.49 Å from the Mg and 1.68 Å from the Cl. Those two atoms are 2.84 Å apart. Of the host's other atoms, these have drawn apart: O–Al from 1.97 to 2.78 Å. Its largest moments, in μB, are 0.78 on O, 0.60 on O and 0.35 on O.", "energy_eV": {"HSE06": -1895.92}, "of_which_Kumagai_Oba_correction_eV": 2.838}, {"method": "HSE06", "charge": 3, "stable_for_fermi_levels_eV": null, "net_spin_μB": 1, "structure": "One Mg lies between the sites, with 6 O at 1.88 to 2.20 Å and 1 Cl at 2.84 Å. One Cl lies 0.47 Å from a 4-fold site of O, with 1 O at 1.63 Å, 3 Al at 2.24 to 2.47 Å and 1 Mg at 2.84 Å. A 6-fold site of Al is empty, 1.47 Å from the Mg and 1.73 Å from the Cl. Those two atoms are 2.84 Å apart. Of the host's other atoms, these have drawn apart: O–Al from 1.97 to 2.77 Å. Its largest moments, in μB, are 0.68 on O and 0.26 on O.", "energy_eV": {"HSE06": -1895.986}, "of_which_Kumagai_Oba_correction_eV": 1.661}, {"method": "HSE06", "charge": 2, "stable_for_fermi_levels_eV": [0.0, 0.6], "net_spin_μB": 2, "structure": "One Mg lies between the sites, with 6 O at 1.90 to 2.25 Å and 1 Cl at 2.84 Å. One Cl lies on a 4-fold site of O, with 3 Al at 2.19 to 2.24 Å, 6 O at 2.58 to 2.77 Å and 1 Mg at 2.84 Å. A 6-fold site of Al is empty, 1.36 Å from the Mg and 1.76 Å from the Cl. Those two atoms are 2.84 Å apart. Its largest moments, in μB, are 0.76 on O, 0.74 on O and 0.20 on O.", "energy_eV": {"HSE06": -1896.335}, "of_which_Kumagai_Oba_correction_eV": 0.768, "nearest_atoms": ["Mg 0.19 0.37 1.30", "Cl -0.41 -0.76 -1.23", "O 1.02 1.98 0.75", "O 1.25 -1.13 0.82", "O -1.67 0.28 0.85", "Al -2.41 -0.98 -0.38", "Al 0.31 -2.54 -2.35", "O -0.49 -1.03 2.88", "O -0.65 1.71 2.87", "Al 0.29 0.47 -2.97", "O -0.49 1.82 -1.64", "O 1.80 0.48 2.87", "O 1.88 0.36 -1.66", "O 3.31 0.49 -3.52"], "next_state_found": {"method": "HSE06", "higher_by_eV": {"HSE06": 0.68}, "net_spin_μB": 0, "structure": "One Mg lies between the sites, with 6 O at 1.87 to 2.22 Å and 1 Cl at 2.82 Å. One Cl lies 0.47 Å from a 4-fold site of O, with 1 O at 1.63 Å, 3 Al at 2.24 to 2.43 Å and 1 Mg at 2.82 Å. A 6-fold site of Al is empty, 1.45 Å from the Mg and 1.74 Å from the Cl. Those two atoms are 2.82 Å apart. Of the host's other atoms, these have drawn apart: O–Al from 1.97 to 2.77 Å."}}, {"method": "HSE06", "charge": 1, "stable_for_fermi_levels_eV": null, "net_spin_μB": 1, "structure": "One Mg lies 0.42 Å from a 6-fold site of Al, with 4 O at 1.85 to 2.21 Å and 1 Cl at 2.32 Å. One Cl lies on a 4-fold site of O, with 3 Al at 2.13 to 2.26 Å, 1 Mg at 2.32 Å and 5 O at 2.63 to 2.75 Å. Those two atoms are 2.32 Å apart. Its largest moments, in μB, are 0.67 on O and 0.24 on O.", "energy_eV": {"HSE06": -1895.652}, "of_which_Kumagai_Oba_correction_eV": 0.246}, {"method": "HSE06", "charge": 0, "stable_for_fermi_levels_eV": [0.6, 8.11], "net_spin_μB": 0, "structure": "One Mg lies on a 6-fold site of Al, with 5 O at 1.86 to 2.22 Å and 1 Cl at 2.29 Å. One Cl lies on a 4-fold site of O, with 3 Al at 2.12 to 2.24 Å, 1 Mg at 2.29 Å and 6 O at 2.70 to 2.75 Å. Those two atoms are 2.29 Å apart.", "energy_eV": {"HSE06": -1895.14}, "of_which_Kumagai_Oba_correction_eV": 0, "nearest_atoms": ["Mg 0.41 0.75 0.77", "Cl -0.41 -0.75 -0.77", "O 1.20 2.30 1.44", "O 1.38 -0.82 1.42", "O -1.43 0.49 1.46", "Al 0.52 -2.37 -1.78", "O -0.32 1.95 -0.84", "Al -2.28 -0.75 0.26", "O 1.90 0.65 -0.86", "Al 0.50 0.75 -2.17"], "next_state_found": {"method": "HSE06", "higher_by_eV": {"HSE06": 0.25}, "net_spin_μB": 0, "structure": "One Cl lies on a 4-fold site of O, with 3 Al at 2.12 to 2.25 Å, 1 Mg at 2.16 Å and 5 O at 2.65 to 2.75 Å. One Mg lies 0.36 Å from a 6-fold site of Al, with 5 O at 1.87 to 2.17 Å and 1 Cl at 2.16 Å. Those two atoms are 2.16 Å apart."}}, {"method": "HSE06", "charge": -1, "stable_for_fermi_levels_eV": null, "net_spin_μB": 1, "structure": "One Al lies between the sites, with 3 O at 1.76 to 1.80 Å and 1 Cl at 2.67 Å. One Mg lies on a 6-fold site of Al, with 6 O at 1.93 to 2.11 Å. One Cl lies on a 4-fold site of O, with 4 Al at 2.15 to 2.67 Å and 6 O at 2.66 to 2.76 Å. A 6-fold site of Al is empty, 1.05 Å from the Al, 3.26 Å from the Mg and 1.90 Å from the Cl. Its largest moments, in μB, are 0.38 on Al and 0.10 on O.", "energy_eV": {"HSE06": -1886.306}, "of_which_Kumagai_Oba_correction_eV": 0.062}, {"method": "HSE06", "charge": -2, "stable_for_fermi_levels_eV": null, "net_spin_μB": 0, "structure": "One Al lies between the sites, with 3 O at 1.79 to 1.85 Å. One Mg lies on a 6-fold site of Al, with 6 O at 1.96 to 2.14 Å. One Cl lies on a 4-fold site of O, with 4 Al at 2.15 to 2.78 Å and 6 O at 2.66 to 2.76 Å. A 6-fold site of Al is empty, 1.20 Å from the Al, 3.25 Å from the Mg and 1.89 Å from the Cl.", "energy_eV": {"HSE06": -1878.695}, "of_which_Kumagai_Oba_correction_eV": 0.445}], "search": {"charges_tried": [-4, -3, -2, -1, 0, 1, 2, 3, 4, 5, 6], "r2SCAN_relaxations_in_the_small_cell": 647, "r2SCAN_relaxations_in_the_main_cell": 94, "HSE06_relaxations": 28}, "host_crystal": {"lattice": "relaxed in r²SCAN", "primitive_cell_Å": ["-4.7587 0.0000 0.0000", "2.3794 -4.1212 0.0000", "-2.3794 1.3737 4.3315"], "atoms_Å": ["Al -4.7587 0.0000 1.9243", "Al 0.0000 -2.7474 2.4072", "Al -2.3794 -1.3737 0.2415", "Al -2.3794 -1.3737 4.0901", "O -3.3008 0.0000 3.2487", "O -1.4579 -2.7474 1.0829", "O -3.1083 -2.8586 3.2487", "O -1.6504 0.1112 1.0829", "O -0.7289 -1.2626 3.2487", "O -4.0298 -1.4849 1.0829"], "static_permittivity_in_r2SCAN_xx_yy_zz": [9.3, 9.3, 11.3], "supercells": {"small": {"atoms": 80, "nearest_image_Å": 9.5}, "main": {"atoms": 190, "nearest_image_Å": 12.7, "matrix": [[-2, -3, -1], [0, 2, -1], [3, 0, -1]], "k_point": [0.23, -0.23, -0.25]}, "large": {"atoms": 380, "nearest_image_Å": 16.1}}}, "notes_on_the_results": {"notes_with_values_in_HSE06_unless_they_name_another_method": ["Cl_O–Mg_Al(-2) has rearranged so that its parts' sites are 3.43 Å apart, against 1.86 Å for the nearest such sites, so its binding and levels aren't those of a plain pair on nearest sites. One on neighbouring sites was 0.08 eV higher.", "Cl_O–Mg_Al(-2) has more of the host's atoms off their sites than at 0, so its further carriers may be held by the rearranged host as much as by the defect.", "Cl_O–Mg_Al(+3) has a state in which atoms of the host have joined or left their sites, which isn't counted, whether the host or a guest holds the further holes. It would lie under the less positive charges for a Fermi level below 0.34 eV.", "Cl_O–Mg_Al(+4) has a state in which atoms of the host have joined or left their sites, which isn't counted, whether the host or a guest holds the further holes. It would lie under the less positive charges for a Fermi level below 0.73 eV.", "Cl_O(-1) has more of the host's atoms off their sites than at +1, so its further carriers may be held by the rearranged host as much as by the defect."]}, "run_times": ["search of many r²SCAN relaxations, four at a time, in the small cell, 14 runs (80 atoms): 459 to 1,382 s each on 16 vCPUs (AMD EPYC).", "r²SCAN relaxation, in the main cell, 101 runs: 32 to 275 s each on 8 vCPUs (AMD EPYC, Intel Xeon).", "HSE06 band edges, in the primitive cell (10 atoms): 9 s on 32 vCPUs (AMD EPYC).", "r²SCAN band edges, in the primitive cell, 2 runs (10 atoms): 8 to 29 s each on 32 vCPUs (AMD EPYC).", "HSE06 relaxation, in the main cell, 29 runs: 5 to 25 s each on one H100.", "r²SCAN relaxation, in the large cell: 32 s on 32 vCPUs (AMD EPYC).", "r²SCAN relaxation, in the large cell, 3 runs: 6 to 9 s each on one H100.", "PBE0 relaxation, in the main cell, 4 runs: 6 to 8 s each on one H100.", "PBE0 band edges, in the primitive cell (10 atoms): 10 s on 32 vCPUs (AMD EPYC)."]}